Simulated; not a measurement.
{"material": "amorphous Zn₅₄Ga₂₉Al₁₇ oxide", "family": "amorphous oxide semiconductors", "design": {"base": "Zn", "second": "Al", "second_percent": 17, "third": "Ga", "third_percent": 29, "fourth": null, "fourth_percent": 0}, "nominal_atomic_percent": {"Al": 7.62, "Ga": 13.0, "O": 55.16, "Zn": 24.22}, "method": "One cell of this glass, which learned potentials quenched from the melt and DFT then relaxed. One cell's values scatter about the glass's. Springs kept the hot anions from pairing. So fast a quench leaves more disorder than a real glass has, and the composition may really crystallise or unmix. VASP then calculated the cells in r²SCAN+rVV10 at one k-point, without spin. A cell counts as relaxed if no force is over 0.15 eV/Å. A learned potential proposes how the ions follow a strain or a field, and directions in which it slides are pinned. That can leave one cell's modulus a fifth too high. The moduli are Voigt's averages, an upper bound. Neighbours are counted within 1.32 times the cation's usual distance to its three nearest anions, and their means are over the cations. The mean bond length averages each kind of bond's median. The formation energy is from the elements' crystals and molecules, whose runs had their own cutoff and k-meshes, with no correction. The electrons' responses are plain r²SCAN's. ε∞ is from our DFT code, by perturbation theory on a 3×3×3 mesh, with the cells as VASP had relaxed them. The ions' part of κ is VASP's, with Born charges from a finite field at one k-point. The spectrum is VASP's, of independent electrons on a 3×3×3 mesh, with the empty bands raised by HSE06's shift. Tauc's line is fitted where α is 30,000 to 200,000 per cm, and no gap is given where it ends well below the cells' lowest transitions. The index is at 633 nm, from our DFT code's ε∞, with that spectrum's dispersion.", "check_against_measurements": {"summary": "Against measurements on dense films and bulk glasses of oxides and oxynitrides, this method's mean error, and its root-mean-square error in a change, were: density 1% low and 5% (45 cases); Young's modulus 18% low and 21% (29 cases); index 1% high and 3% (34 cases); dielectric constant κ 3% low and 37% (76 cases); Tauc gap 13% low and 23% (31 cases, and 1 with no value). Over amorphous materials of all sorts, they were 1% high and 2% for 50 bond lengths, and 1% high and 13% for 53 coordination numbers. No formation energy or thermal conductivity was compared. Those cases had ε∞ from VASP's finite field at one k-point, so the index and κ with our DFT code's ε∞ haven't been compared with measurements.", "properties": {"density": {"bar": "met", "least_change_taken_as_resolved": "12%"}, "Young's modulus": {"bar": "missed, with an error in a change of 21% (23% among films), against a bar of 11% and 64% for predicting no change", "least_change_taken_as_resolved": "26%"}, "refractive index": {"bar": "missed, with an error in a change of 4.1% among films, against a bar of 3.5% and 19% for predicting no change", "least_change_taken_as_resolved": "7%"}, "dielectric constant κ": {"bar": "missed, with an error in a change of 37% (45% among films), against a bar of 15% and 90% for predicting no change", "least_change_taken_as_resolved": "57%"}, "mean bond length": {"bar": "missed, with an error in a change of 2.7% among films, against a bar of 2% and 22% for predicting no change", "least_change_taken_as_resolved": "4%"}, "mean coordination number": {"bar": "missed, with an error in a change of 13% (15% among films), against a bar of 10% and 69% for predicting no change", "least_change_taken_as_resolved": "17%"}}}, "atoms_in_the_cell": {"Al": 7, "Ga": 13, "O": 54, "Zn": 24}, "density_g_per_cm3": 5.042, "youngs_modulus_gpa": 92.832, "mean_coordination": 4.25, "mean_bond_length_angstrom": 1.92, "formation_energy_ev_per_atom": -1.987, "static_dielectric_constant": 12.375, "refractive_index": 1.95, "bulk_modulus_gpa": 82.63, "shear_modulus_gpa": 35.358, "electronic_dielectric_constant": 3.67, "hse06_gap_between_levels_at_gamma_ev": 3.246, "failures": [], "structure_from_the_learned_potential": {"cubic_cell_side_angstrom": 10.576, "positions_angstrom": {"Al": [[3.93, 7.901, 0.206], [9.482, 6.149, 2.163], [8.645, 4.624, 7.383], [0.881, 4.391, 0.157], [0.123, 2.975, 6.143], [6.381, 3.627, 2.015], [2.705, 5.415, 8.972]], "Ga": [[2.989, 4.601, 5.819], [0.906, 9.756, 3.223], [8.235, 4.825, 10.299], [6.504, 0.429, 3.196], [8.339, 8.807, 3.589], [5.232, 6.595, 2.712], [3.762, 2.369, 9.779], [9.08, 0.33, 1.218], [1.583, 0.889, 7.664], [4.049, 9.192, 4.425], [2.039, 1.925, 4.595], [9.699, 2.121, 9.224], [10.297, 6.858, 8.886]], "O": [[9.755, 5.278, 0.63], [3.264, 1.335, 8.229], [3.572, 2.597, 3.695], [1.444, 4.002, 1.821], [5.224, 3.867, 8.81], [1.054, 5.773, 9.543], [5.117, 7.679, 4.216], [1.704, 0.845, 3.056], [0.216, 2.815, 10.426], [10.011, 9.37, 4.339], [1.471, 0.531, 5.815], [1.826, 5.608, 4.705], [6.42, 5.171, 2.967], [0.107, 7.536, 7.218], [5.91, 1.6, 6.196], [7.289, 10.06, 4.564], [7.195, 8.894, 9.594], [9.234, 4.859, 3.385], [7.37, 4.774, 6.248], [2.444, 8.586, 0.797], [2.341, 8.76, 3.869], [3.855, 6.434, 9.811], [4.269, 9.451, 6.263], [2.806, 1.309, 0.52], [2.719, 5.76, 7.268], [3.568, 5.96, 2.362], [5.306, 7.849, 1.322], [6.853, 6.045, 10.447], [10.553, 9.819, 1.614], [9.565, 1.772, 2.169], [7.472, 3.418, 0.657], [5.404, 1.343, 9.927], [9.063, 2.0, 5.586], [7.583, 10.059, 1.965], [8.07, 7.432, 5.002], [0.44, 2.914, 4.357], [8.297, 7.468, 2.271], [0.972, 10.254, 8.876], [0.456, 6.909, 2.398], [4.177, 9.113, 9.439], [2.635, 3.893, 9.846], [2.061, 3.064, 6.199], [8.677, 5.969, 8.551], [0.093, 2.024, 7.675], [8.838, 0.686, 9.973], [10.199, 4.587, 6.618], [8.385, 3.426, 8.735], [4.738, 4.48, 5.489], [4.722, 10.521, 3.281], [5.715, 6.919, 7.398], [9.841, 8.155, 10.024], [4.837, 3.631, 1.149], [6.6, 2.313, 3.24], [8.897, 10.025, 7.052]], "Zn": [[7.583, 0.714, 6.147], [0.895, 6.124, 6.309], [0.644, 4.629, 3.49], [5.629, 4.788, 7.172], [2.205, 6.951, 3.219], [3.334, 4.049, 2.284], [9.566, 9.737, 8.914], [2.362, 10.165, 10.196], [0.583, 8.124, 0.832], [5.145, 5.067, 10.389], [9.298, 8.316, 6.205], [5.854, 10.161, 9.686], [0.869, 2.007, 1.576], [6.278, 7.519, 5.701], [9.062, 2.667, 3.722], [6.66, 2.676, 9.547], [7.733, 5.435, 4.482], [3.557, 1.047, 2.246], [7.015, 7.157, 8.809], [10.111, 0.281, 5.68], [4.269, 8.177, 7.753], [7.204, 8.11, 0.801], [4.513, 0.672, 6.989], [5.287, 2.768, 4.781]]}}, "structure_relaxed_by_dft": {"cubic_cell_side_angstrom": 10.513, "positions_angstrom": {"Al": [[3.898, 7.828, 0.184], [9.388, 6.08, 2.153], [8.619, 4.562, 7.302], [0.889, 4.344, 0.149], [0.205, 3.015, 6.142], [6.353, 3.563, 2.0], [2.701, 5.359, 8.892]], "Ga": [[3.021, 4.671, 5.769], [0.875, 9.717, 3.209], [8.197, 4.775, 10.208], [6.441, 0.415, 3.266], [8.252, 8.739, 3.571], [5.258, 6.591, 2.639], [3.757, 2.321, 9.707], [9.002, 0.374, 1.257], [1.557, 0.807, 7.662], [3.983, 9.11, 4.366], [2.081, 1.932, 4.603], [9.653, 2.069, 9.172], [10.229, 6.808, 8.814]], "O": [[9.713, 5.223, 0.623], [3.244, 1.259, 8.183], [3.593, 2.603, 3.69], [1.459, 3.996, 1.814], [5.221, 3.838, 8.727], [1.056, 5.719, 9.452], [5.095, 7.635, 4.143], [1.712, 0.849, 3.062], [0.216, 2.763, 10.394], [9.905, 9.358, 4.321], [1.509, 0.518, 5.798], [1.851, 5.646, 4.65], [6.386, 5.122, 2.902], [0.135, 7.567, 7.184], [5.832, 1.556, 6.198], [7.125, 9.907, 4.661], [7.19, 8.86, 9.453], [9.159, 4.83, 3.406], [7.36, 4.597, 6.157], [2.417, 8.484, 0.826], [2.266, 8.685, 3.881], [3.855, 6.353, 9.74], [4.358, 9.236, 6.218], [2.791, 1.276, 0.507], [2.812, 5.925, 7.225], [3.589, 5.952, 2.228], [5.307, 7.867, 1.248], [6.819, 6.012, 10.368], [10.496, 9.794, 1.576], [9.505, 1.779, 2.25], [7.434, 3.367, 0.639], [5.388, 1.28, 9.839], [9.02, 2.032, 5.606], [7.557, 9.991, 2.061], [7.984, 7.401, 5.007], [0.481, 2.919, 4.365], [8.202, 7.387, 2.253], [0.868, 10.163, 8.887], [0.409, 6.866, 2.417], [4.07, 8.972, 9.288], [2.607, 3.834, 9.739], [2.113, 3.13, 6.202], [8.618, 5.917, 8.456], [0.145, 2.033, 7.64], [8.7, 0.707, 9.954], [10.207, 4.624, 6.604], [8.358, 3.386, 8.663], [4.759, 4.529, 5.421], [4.66, 10.474, 3.277], [5.743, 6.895, 7.256], [9.702, 8.04, 10.01], [4.807, 3.523, 1.131], [6.598, 2.294, 3.266], [8.83, 10.004, 7.031]], "Zn": [[7.537, 0.762, 6.181], [0.894, 6.201, 6.196], [0.649, 4.626, 3.476], [5.658, 4.824, 7.11], [2.22, 6.931, 3.082], [3.345, 4.044, 2.285], [9.331, 9.632, 8.927], [2.309, 10.077, 10.161], [0.543, 8.062, 0.829], [5.14, 4.993, 10.337], [9.235, 8.297, 6.162], [5.725, 10.01, 9.546], [0.86, 1.992, 1.611], [6.208, 7.992, 5.698], [8.971, 2.747, 3.76], [6.648, 2.601, 9.448], [7.597, 5.481, 4.477], [3.548, 1.086, 2.223], [6.968, 7.102, 8.694], [10.057, 0.33, 5.653], [4.049, 7.791, 7.667], [7.217, 8.031, 0.715], [4.482, 0.522, 6.968], [5.301, 2.793, 4.813]]}}, "run_times": ["r²SCAN response to a field in our DFT code, 4 runs (96 to 98 atoms): 24 to 30 s each on one H100."]}